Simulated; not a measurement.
{"formula": "Na2In2GeSe6", "space_group": "Cc", "property": "relaxed structure and ground state", "method": {"name": "PBE0", "program": "dft", "in_general": "The crystal is relaxed with density functional theory in a plane-wave PAW code, using PBE0, a hybrid functional with a quarter of exact exchange, with spin. DFT starts from a learned potential's guess (PET-MAD or PET-OMat) where that lies near the starting structure, and from the starting structure too where the guess goes far. A few collinear magnetic orders are tried wherever a moment survives, and the relaxation keeps the starting symmetry unless such an order lowers it. All this is at 0 K, for perfectly ordered crystals, without zero-point energy, spin–orbit coupling, a Hubbard U or long-range dispersion forces. Here r²SCAN relaxes each crystal first and searches its magnetic orders. PBE0 then relaxes it again on a coarser k-mesh, and its energy is corrected to the usual mesh by the change that r²SCAN shows between the two. In HSE06, where we tested it, that leaves an error of about 2 meV per atom in an insulator, and up to 20 in a metal. Where both functionals give a crystal no moments and a gap of over 0.15 eV, and r²SCAN shows that the coarser mesh displaces its structure, that is corrected in the same way.", "caveats": ["Here k is in the reciprocal axes of the conventional cell. PBE0 is meant for wide gaps. In our tests, those that it put under 5 eV were 0.5 eV too wide on average, though ZnO's and AgCl's were a little too narrow."]}, "values": {"volume_Å3_per_atom": 29.71, "density_g_per_cm3": 4.18, "formation_energy_eV_per_atom": -0.822, "band_gap_eV": 3.16, "least_direct_gap_eV": 3.16, "magnetic_order": "none"}, "structure": {"cell": {"a": 12.725, "b": 8.344, "c": 12.974, "beta": 108.35}, "sites": [["Na", "4a", 0, 0.073, 0], ["Na", "4a", 0.2205, 0.2909, 0.6771], ["In", "4a", 0.041, 0.4193, 0.3163], ["In", "4a", 0.3605, 0.0563, 0.0136], ["Ge", "4a", 0.2956, 0.2195, 0.2575], ["Se", "4a", 0.0223, 0.2791, 0.4866], ["Se", "4a", 0.218, -0.0007, 0.8206], ["Se", "4a", 0.2205, 0.2389, 0.0685], ["Se", "4a", 0.2526, 0.4545, 0.3391], ["Se", "4a", 0.4208, 0.1982, 0.632], ["Se", "4a", 0.4901, 0.2246, 0.3072]], "relaxed_in": "PBE0", "starting_structure": "a measured one from the Crystallography Open Database", "before_relaxation": {"space_group": "Cc", "cell": {"a": 12.707, "b": 8.116, "c": 12.76, "beta": 108.7}, "sites": [["Na", "4a", 0, 0.0736, 0], ["Na", "4a", 0.2173, 0.317, 0.6601], ["In", "4a", 0.0325, 0.4233, 0.3082], ["In", "4a", 0.3487, 0.0663, 0.0032], ["Ge", "4a", 0.2877, 0.2244, 0.2525], ["Se", "4a", 0.0147, 0.2762, 0.4789], ["Se", "4a", 0.208, 0.006, 0.8069], ["Se", "4a", 0.2128, 0.2582, 0.0606], ["Se", "4a", 0.2452, 0.4588, 0.341], ["Se", "4a", 0.4122, 0.1953, 0.6214], ["Se", "4a", 0.4817, 0.2344, 0.2987]]}}, "measured": ["Measured at an unlisted temperature: a = 12.707 Å, b = 8.116 Å, c = 12.760 Å and β = 108.70° (Zhou et al., Dalton Transactions, 2016; COD 7038848). The relaxed volume is 4.9% larger. In the measured cell, the relaxed fractional coordinates put every atom within 0.26 Å of its measured place."], "notes_on_the_results": {"notes": ["Relaxed Na₂In₂GeSe₆: space group Cc, 22 atoms in the primitive cell, 29.71 Å³ per atom, 4.18 g/cm³", "Neighbours: Na1 has 5 Se at 2.95 to 3.19 Å [distorted NaSe₅ trigonal bipyramid]. Na2 has 4 Se at 2.89 to 3.07 Å [NaSe₄, with angles of 95 to 121°]. In1 and In2 have 4 Se at 2.58 to 2.63 Å [InSe₄ tetrahedron, angles 92 to 116°]. Ge has 4 Se (2 at 2.34, 1 at 2.35 and 1 at 2.37 Å) [GeSe₄ tetrahedron, angles 103 to 116°]. Se1 and Se5 have 2 In at 2.58 to 2.59 Å (100 to 102° apart) and 2 Na at 2.89 to 2.96 Å. Se2, Se3 and Se6 have 1 Ge at 2.34 to 2.35 Å, 1 In at 2.61 to 2.63 Å (Ge–Se–In 99 to 104°) and 1 Na at 2.99 to 3.07 Å. Se4 has 1 Ge at 2.37 Å, 1 In at 2.63 Å and 2 Na at 2.92 and 3.19 Å. The shortest In–Ge distance is 3.77 Å, Na–Ge 3.81 Å and In–In 3.95 Å.", "DFT ends in this structure both from the starting structure and from a learned potential's guess. Those two relaxations were in r²SCAN, from whose result PBE0 went on.", "Formation energy: −0.822 eV per atom, from bcc Na (space group Im-3m), tetragonal In (space group I4/mmm), Ge (space group Fd-3m) and trigonal Se (space group P3_121).", "Magnetism: no moments.", "r²SCAN had relaxed the crystal to 29.36 Å³ per atom.", "Band gap (PBE0): 3.16 eV, direct, at Γ. The valence bands are as high at a point near k = (0, 0.14, 0), to within 0.01 eV. On this structure r²SCAN's gap is 1.94 eV, and direct. Here k is in the reciprocal axes of the conventional cell. PBE0 is meant for wide gaps. In our tests, those that it put under 5 eV were 0.5 eV too wide on average, though ZnO's and AgCl's were a little too narrow."]}, "run_times": {"this_calculation": ["The learned potential PET-MAD, first guess at the structure, which DFT may not use (22 atoms): 12 s on 4 vCPUs (AMD EPYC).", "r²SCAN single point, 4 runs (22 atoms): from 14 s to 41 s (both of those: 64 k-points) on 16 vCPUs, summing to 1.9 min.", "r²SCAN single point (22 atoms, 15 k-points): 17 s on 4 vCPUs (AMD EPYC).", "r²SCAN relaxation, 2 runs (22 atoms): 28 s (15 k-points, 6 steps) and 29 s (18 k-points, 5 steps) on 16 vCPUs (Intel Xeon).", "PBE0 relaxation (22 atoms, 15 k-points, 7 steps): 2.2 min on 32 vCPUs (AMD EPYC).", "r²SCAN single point with band energies, 3 runs (22 atoms, 18 k-points): from 11 s (bands at 9 k-points) to 23 s (bands at 50 k-points) on 16 vCPUs (AMD EPYC), summing to 54 s.", "PBE0 single point with band energies (22 atoms, 18 k-points, bands at 2 k-points): 93 s on 32 vCPUs (AMD EPYC).", "Together these used 3.0 vCPU-hours."]}}